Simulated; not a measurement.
{"formula": "Ag2In2Te3S", "space_group": "C2", "property": "Seebeck coefficient against doping and temperature", "of": {"carriers": "holes"}, "method": {"name": "Boltzmann equation at a constant relaxation time, on HSE06's bands with spin–orbit coupling, as our own script fitted them to its levels and r²SCAN's", "program": "The DFT code and BoltzTraP2 26.3.1", "known_error": "In our tests on 16 doped crystals with gaps under 1 eV in r²SCAN, it missed 66 measured coefficients by 20 μV/K in the median, and nine in ten by under 70."}, "notes": ["BoltzTraP2 interpolated the bands from 230 k-points that symmetry leaves distinct, and misses further points near the edges by about 1 meV.", "Each mass is that of one parabolic band with as many holes and the same conductivity or Seebeck coefficient.", "The values without an axis are for grains of all orientations side by side. In so low a symmetry the axes are the conductivity's principal ones, which are found anew at each doping and temperature.", "While one sign of carrier conducts, the coefficient depends on how the relaxation time changes with energy, and not on its length. The second set of values has scattering in proportion to the density of states, which in doped crystals missed measurements by more, nearly always falling short, and sometimes had the wrong sign.", "Doping only moves the Fermi level in the static crystal's bands, which is crude at 10²¹ per cm³. Phonon drag and polarons are left out, and whether the crystal can be so doped or so heated isn't calculated.", "The remaining notes are on the crystal's structure and ground state.", "r²SCAN+rVV10 puts Cu's and Ag's filled d levels too high, so such a compound's gap is typically 0.6 to 1.1 eV too narrow, and can close.", "With spin–orbit coupling a gap in r²SCAN+rVV10 is usually too narrow, so it needn't be nearer the real one than the gap without."], "caution": "Some of these results are doubtful; see the notes after them.", "values": {"net_doping_per_cm3": [1e+18, 1e+19, 1e+20, 1e+21], "seebeck_coefficient_microvolt_per_K": {"300 K": [411, 231, 110, 38], "600 K": [556, 362, 193, 76], "900 K": [611, 439, 253, 106]}, "seebeck_coefficient_with_scattering_by_density_of_states_microvolt_per_K": {"300 K": [304, 128, 41, 2], "600 K": [438, 247, 98, 12], "900 K": [222, 321, 150, 28]}, "seebeck_coefficient_by_axis_microvolt_per_K": {"best conducting": {"300 K": [392, 212, 97, 37], "600 K": [535, 342, 179, 74], "900 K": [600, 423, 241, 103]}, "second": {"300 K": [444, 260, 120, 38], "600 K": [575, 380, 201, 76], "900 K": [620, 448, 259, 107]}, "third": {"300 K": [434, 256, 129, 38], "600 K": [583, 388, 212, 78], "900 K": [622, 457, 268, 110]}}, "conductivity_over_relaxation_time_1e18_per_ohm_m_s": {"300 K": [0.057, 0.53, 4.1, 30], "600 K": [0.043, 0.42, 3.8, 29], "900 K": [0.037, 0.36, 3.4, 26]}, "conductivity_over_relaxation_time_by_axis_1e18_per_ohm_m_s": {"best conducting": {"300 K": [0.1, 0.93, 6.0, 38], "600 K": [0.066, 0.64, 5.3, 36], "900 K": [0.051, 0.5, 4.6, 33]}, "second": {"300 K": [0.039, 0.39, 3.7, 29], "600 K": [0.036, 0.36, 3.5, 28], "900 K": [0.033, 0.33, 3.2, 25]}, "third": {"300 K": [0.028, 0.27, 2.6, 24], "600 K": [0.026, 0.26, 2.6, 22], "900 K": [0.025, 0.24, 2.4, 20]}}, "undoped_seebeck_coefficient_microvolt_per_K": {"600 K": -548, "900 K": -376}, "undoped_seebeck_coefficient_with_scattering_by_density_of_states_microvolt_per_K": {"600 K": -789, "900 K": -526}, "undoped_seebeck_coefficient_by_axis_microvolt_per_K": {"best conducting": {"600 K": -460, "900 K": -334}, "second": {"600 K": -575, "900 K": -383}, "third": {"600 K": -642, "900 K": -426}}, "undoped_conductivity_over_relaxation_time_1e18_per_ohm_m_s": {"600 K": 0.00031, "900 K": 0.013}, "undoped_conductivity_over_relaxation_time_by_axis_1e18_per_ohm_m_s": {"best conducting": {"600 K": 0.00038, "900 K": 0.015}, "second": {"600 K": 0.00029, "900 K": 0.012}, "third": {"600 K": 0.00027, "900 K": 0.011}}, "undoped_carriers_of_each_sign_per_cm3": {"600 K": 1200000000000000.0, "900 K": 5.5e+16}, "fermi_level_below_the_valence_band_top_eV": {"300 K": [-0.05, 0.01, 0.11, 0.34], "600 K": [-0.19, -0.06, 0.08, 0.32], "900 K": [-0.35, -0.17, 0.02, 0.29]}, "conductivity_mass_in_electron_masses": {"300 K": [0.49, 0.53, 0.69, 0.93], "600 K": [0.66, 0.67, 0.74, 0.98], "900 K": [0.79, 0.79, 0.83, 1.1]}, "seebeck_mass_in_electron_masses": {"300 K": [0.53, 0.58, 0.87, 1.3], "600 K": [0.81, 0.84, 0.97, 1.3], "900 K": [1.0, 1.0, 1.1, 1.3]}, "highest_power_factor_over_relaxation_time_1e10_W_per_m_K2_s": {"300 K": 5.5, "600 K": 18, "900 K": 31}, "doping_at_that_power_factor_per_cm3": {"300 K": 3e+20, "600 K": 4e+20, "900 K": 6e+20}, "seebeck_coefficient_at_that_power_factor_microvolt_per_K": {"300 K": 77, "600 K": 113, "900 K": 136}, "with_a_coefficient_of_at_least_100_microvolt_per_K": {"highest_power_factor_over_relaxation_time_1e10_W_per_m_K2_s": {"300 K": 5.2}, "doping_at_that_power_factor_per_cm3": {"300 K": 1e+20}, "seebeck_coefficient_at_that_power_factor_microvolt_per_K": {"300 K": 100}}, "gap_of_these_bands_eV": 0.94}, "structure": {"cell": {"a": 13.753, "b": 6.366, "c": 6.272, "beta": 116.12}, "sites": [["Ag", "4c", 0.1113, 0, 0.8247], ["In", "4c", 0.1216, 0.4691, 0.3816], ["Te", "2a", 0, 0.735, 0], ["Te", "4c", 0.248, 0.2225, 0.2353], ["S", "2b", 0, 0.2532, 0.5]], "relaxed_in": "r²SCAN+rVV10", "starting_structure": "a calculated one, made by putting other elements into a structure from the Materials Project or the Crystallography Open Database and relaxing it with the learned potential PET-OMat"}, "ground_state": {"method": "r²SCAN+rVV10", "program": "dft", "energy_above_hull_meV_per_atom": 22, "magnetic_order": "none"}, "notes_on_the_results": {"notes": ["The bands are r²SCAN's, corrected by a fit to HSE06's own levels at 37 k-points. Near the edges the fit misses a point that is left out of it by about 4 meV, on average.", "The bands have a gap of 0.94 eV, against a gap of 0.52 eV in r²SCAN with spin–orbit coupling. HSE06 was made self-consistent on a thin k-mesh, which can widen a narrow gap by about 0.05 eV.", "Within 0.3 eV of their top, the valence bands have maxima at Γ (one valley) and at Γ (one valley, with one spin, 0.10 eV lower). Where the coupling parts the spins, a valley that is named for a point may lie beside it.", "The undoped crystal's own electrons and holes change the coefficient by 10 μV/K or more up to 10¹⁸ per cm³ at 900 K, and the second set's often at heavier doping and lower temperature too. Those values hang on the gap, and on giving electrons and holes the same relaxation time.", "The undoped values hang on the gap, and the coefficient above all on the assumption that electrons and holes have the same relaxation time. At 600 and 900 K they hold only for a perfect crystal, since a real one's defects can outnumber so few carriers. At 300 K the gap is too wide for the sums to give them.", "The highest power factor is sought among the dopings of 10¹⁷ to 10²¹ per cm³ that give the coefficient the carriers' own sign, and leave the Fermi level within 0.5 eV of the gap. At 300 K its coefficient is under 100 μV/K in size, so the carriers' own conduction of heat would leave a poor thermoelectric."]}, "run_times": {"this_property": ["r²SCAN single point, 2 runs (8 atoms): 9 s (36 k-points) and 50 s (147 k-points) on 4 vCPUs.", "r²SCAN single point with band energies, 2 runs (8 atoms, 96 k-points): 18 s (bands at 5 k-points) and 88 s (bands at 141 k-points) on 4 vCPUs (Intel Xeon).", "r²SCAN+SOC single point with band energies, 5 runs (8 atoms, 75 k-points): from 18 s (bands at 7 k-points) to 66 s (bands at 86 k-points) on 16 vCPUs (AMD EPYC), summing to 3.2 min.", "Gaussian-process model of a hybrid's correction to the bands, 3 runs: 1 to 2 s each on 4 vCPUs (Intel Xeon), summing to 5 s.", "HSE06+SOC single point with band energies, 2 runs (8 atoms, 16 k-points, light settings): 3.3 min (bands at 12 k-points) and 4.1 min (bands at 18 k-points) on 16 vCPUs (AMD EPYC).", "BoltzTraP2, band interpolation and Boltzmann transport (8 atoms, 8 bands, 230 irreducible k-points): 15 s on 4 vCPUs (Intel Xeon).", "BoltzTraP2, band interpolation and search for valleys (8 atoms, 8 bands, 230 irreducible k-points): 15 s on 4 vCPUs (Intel Xeon).", "Together these used 3.1 vCPU-hours."]}}